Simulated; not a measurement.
{"formula": "Sr2NCl", "space_group": "R-3m", "property": "effective masses", "method": {"name": "r²SCAN without spin–orbit coupling or phonons, as the bare bands' conductivity masses, averaged over each edge's carriers at 300 K", "program": "The DFT code and BoltzTraP2 26.3.1", "known_error": "We have no test on bands as narrow as its holes', whose masses depend strongly on the functional, and whose real carriers often hop as small polarons, while in our tests the electrons' masses of 12 semiconductors were 8% off HSE06's."}, "notes": ["A carrier's mass is the harmonic mean over directions.", "The distance to the next band is the least at one k-point, among the states within 0.1 eV of the edge.", "Coordinates of k are in the reciprocal axes of the conventional cell.", "The remaining notes are on the crystal's structure and ground state.", "The gap in r²SCAN is typically 20 to 30% too narrow, by our tests."], "values": {"electron_mass_mₑ": 0.55, "electron_masses_by_direction_mₑ": {"in the ab plane": 0.56, "along c": 0.55}, "electron_density_of_states_mass_mₑ": 1.3, "effective_density_of_conduction_states_at_300_K_per_cm3": 3.7e+19, "conduction_bottom_at": "zone-boundary point k = (0, 0.5, 1)", "distance_to_the_next_conduction_band_eV": 2.01, "hole_mass_mₑ": 12, "hole_masses_by_direction_mₑ": {"in the ab plane": 9.4, "along c": 33}, "hole_density_of_states_mass_mₑ": 22, "effective_density_of_valence_states_at_300_K_per_cm3": 2.6e+21, "valence_top_at": "zone-boundary point k = (0, 0.5, 1)", "distance_to_the_next_valence_band_eV": 0.0}, "structure": {"cell": {"a": 3.889, "c": 21.106}, "sites": [["Sr", "6c", 0, 0, 0.2698], ["N", "3a", 0, 0, 0], ["Cl", "3b", 0, 0, 0.5]], "relaxed_in": "r²SCAN", "starting_structure": "a measured one from the Crystallography Open Database"}, "ground_state": {"method": "r²SCAN", "program": "dft", "energy_above_hull_meV_per_atom": 0, "magnetic_order": "none"}, "run_times": {"this_property": ["r²SCAN single point with band energies, 6 runs (4 atoms, 108 k-points): from 3 s (bands at 78 k-points) to 7 s (bands at 320 k-points) on 4 vCPUs (AMD EPYC), summing to 33 s.", "BoltzTraP2, band interpolation and Boltzmann transport (4 atoms, 4 bands, 636 irreducible k-points): 36 s on 4 vCPUs (AMD EPYC).", "Together these used 4.6 vCPU-minutes."]}}